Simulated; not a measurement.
{"formula": "Ca5Rh2Sb", "space_group": "I4/mcm", "property": "Mössbauer parameters", "of": {"nucleus": "121Sb"}, "method": {"name": "r²SCAN", "program": "dft", "known_error": "In our tests its isomer shifts missed 16 measured ones by 0.5 mm/s on average, and its quadrupole couplings missed 83 measured ones of various elements, three of them Sb's, by 10% in the median."}, "notes": ["The parameters are for atoms at rest. Velocities are for the γ ray of 37.13 keV. The coupling is eQVzz, for the ground level's tabulated quadrupole moment Q of −543 mb (Stone, IAEA, INDC(NDS)-0833, 2021).", "The hyperfine field rests on the calculated magnetic order, leaves out its orbital and dipolar parts, and isn't given as a value. At Sb in Pd₂MnSb it was 15% too large (Phys. Rev. C 13, OSTI 7362589).", "The isomer shift is against InSb, from the density at the nucleus by a straight line that is fitted to the measured shifts of 16 sites. In our tests that line put InSb itself at +0.47 mm/s, and not at zero. How well it ranks similar crystals hasn't been tested.", "Spin–orbit coupling is left out, which can move the gradients at and beside Sb. In our tests it moved some heavy elements' by next to nothing, and Bi's in Bi₂Se₃ by over half.", "The gradients are those of the magnetic state, whose order, uneven filling of the orbitals or slight distortion can give a site a gradient or an asymmetry that the structure's symmetry forbids."], "caution": "The crystal's structure or ground state is in some doubt; see the notes after the results.", "structure": {"cell": {"a": 7.709, "c": 14.503}, "sites": [["Ca", "4c", 0, 0, 0], ["Ca", "16l", 0.1718, 0.6718, 0.1319], ["Rh", "8h", 0.3798, 0.8798, 0], ["Sb", "4a", 0, 0, 0.25]], "relaxed_in": "r²SCAN", "starting_structure": "a guess, made by putting other elements into another crystal's structure, and relaxing or resizing it with learned potentials"}, "values": {"sites": {"Sb": {"isomer_shift_mm_per_s": 1.01, "quadrupole_coupling_mm_per_s": null, "contact_hyperfine_field_T": null}}}, "ground_state": {"method": "r²SCAN", "program": "dft", "energy_above_hull_meV_per_atom": 0, "magnetic_order": "ferromagnetic"}, "notes_on_the_results": {"notes": ["At Sb the calculation gives a quadrupole coupling eQVzz of −0.25 mm/s, from Vzz = +0.57 along c (towards a neighbouring Ca) and η = 0 (a coarser mesh of k-points changes it by 0.38 mm/s), with Vzz in 10²¹ V/m². The mesh changes the quadrupole coupling by more than its size, so it isn't given as a value.", "At Sb the calculation gives a contact hyperfine field of zero.", "By Löwdin's projections, Sb's valence shell holds 1.60 s and 4.22 p electrons, of which the p orbital along the axis of Vzz holds 1.38 electrons, and the two across it 1.42 each on average. These counts move charge from anions to cations, so they compare only between sites with like neighbours, and to about 0.03 electron. In our tests an imbalance of under 0.2 electron followed the gradient poorly. In a few test crystals an s electron was worth about −19 mm/s of shift, and a p electron +1.", "The remaining notes are on the crystal's structure and ground state.", "DFT often gives a metal weak moments that the real one lacks, so this one's may not be real."]}, "run_times": {"this_property": ["r²SCAN single point with electric field gradients, 2 runs (16 atoms, spin-polarised): 52 s (200 k-points) and 3.0 min (432 k-points) on 16 vCPUs (AMD EPYC).", "r²SCAN single point (16 atoms, 200 k-points, spin-polarised): 50 s on 16 vCPUs (AMD EPYC).", "Together these used 75 vCPU-minutes."]}}